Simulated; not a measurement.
{"formula": "ZrRuGa2", "space_group": "P2_1/m", "property": "electric field gradients and quadrupole couplings", "method": {"name": "r²SCAN", "program": "dft", "known_error": "In our tests on 74 crystals, 83 quadrupole couplings of various elements lay typically 10% from the measured ones, and within 25% four times in five, though small ones can be far off."}, "notes": ["The gradients are for atoms at rest. Vzz is the tensor's principal value of largest size. A coupling is the size of eQVzz/h, for the isotope's tabulated quadrupole moment Q (Stone, IAEA, INDC(NDS)-0833, 2021)."], "caution": "Some of these results are doubtful; see the notes after them.", "values": {"sites": {"Zr": {"Vzz_1e21_V_per_m2": -6.39, "asymmetry": 0.97, "isotope": "91Zr", "quadrupole_coupling_size_MHz": 27.2, "highest_NQR_line_MHz": 7.22}, "Ru": {"Vzz_1e21_V_per_m2": 5.07, "asymmetry": 0.65, "isotope": "101Ru", "quadrupole_coupling_size_MHz": 56.4, "highest_NQR_line_MHz": 15.8}, "Ga": {"Vzz_1e21_V_per_m2": 5.38, "asymmetry": 0.85, "Vzz_axis": "at 82° to its shortest bond (to Ga)", "isotope": "69Ga", "quadrupole_coupling_size_MHz": 22.3, "highest_NQR_line_MHz": 12.4}}}, "structure": {"cell": {"a": 4.32, "b": 6.174, "c": 5.244, "beta": 109.56}, "sites": [["Zr", "2e", 0.0612, 0.25, 0.1551], ["Ru", "2e", 0.8555, 0.25, 0.6026], ["Ga", "4f", 0.4076, 0.0474, 0.7382]], "relaxed_in": "r²SCAN", "starting_structure": "a calculated one from the Alexandria database"}, "ground_state": {"method": "r²SCAN", "program": "dft", "energy_above_hull_meV_per_atom": 65, "magnetic_order": "none"}, "notes_on_the_results": {"notes": ["By Löwdin's projections, Ga's p orbital along the axis of Vzz holds 0.73 electrons, and the two across it 0.82 each on average. These counts move charge from anions to cations, so they compare only between sites with like neighbours, and to about 0.03 electron. In our tests an imbalance of under 0.2 electron followed the gradient poorly.", "At Zr and Ru, a coarser mesh of k-points may change the gradient by up to a quarter, or by 0.04 × 10²¹ V/m² where it is small.", "Where the asymmetry is near 1, Vzz's sign and axis say little."]}, "run_times": {"this_property": ["r²SCAN single point with electric field gradients, 2 runs (8 atoms): 11 s (1,344 k-points) and 22 s (2,970 k-points) on 16 vCPUs (AMD EPYC).", "r²SCAN single point (8 atoms, 640 k-points): 20 s on 16 vCPUs (Intel Xeon).", "Together these used 14 vCPU-minutes."]}}